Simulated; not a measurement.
{"formula": "BaSn5", "space_group": "P6/mmm", "property": "formation and cohesive energy", "units": {"formation energy": "eV per atom", "cohesive energy": "eV per atom"}, "notes": ["These energies are for 0 K, without zero-point motion, and without spin–orbit coupling unless their method names it.", "The starting structure is a calculated one from the Materials Project, with 6 atoms in the primitive cell.", "A method without structure_from relaxed the crystal itself. Its time sums all of its runs on this crystal, with any search of magnetic orders. A method with structure_from starts from that ground state, whose runs its time leaves out, and so does one with relaxed_again_from, which then relaxes the crystal by its own method. Runs on elements and free atoms, which many crystals share, are mostly left out too. Machines differ, so like runs' times can differ severalfold. K-points are counted before symmetry."], "notes_on_several_methods": [{"methods": ["r²SCAN", "r²SCAN+D3", "r²SCAN+D4", "r²SCAN, corrected for spin–orbit coupling"], "note": "r²SCAN puts grey tin, the reference for Sn, too far below white tin, so a metal's formation energy can be about 0.1 eV too high for each Sn atom."}], "calculated": {"the local density approximation": [{"method": "LDA", "program": "our DFT code", "notes": ["Its PAW files were made for PBE, and in tests two programs' LDA formation energies typically differed by 0.01 eV per atom, and by 0.02 in oxides."], "values": {"formation energy": -0.364}, "vCPU_hours": 0.082, "longest_run": "Our DFT code, LDA relaxation (6 atoms, 294 k-points, 5 steps): 15 s on 4 vCPUs (Intel Xeon)"}], "GGAs": [{"method": "AM05", "program": "VASP 6.6.1", "values": {"formation energy": -0.351}}, {"method": "BLYP", "program": "our DFT code", "values": {"formation energy": -0.159}, "vCPU_hours": 0.09, "longest_run": "Our DFT code, BLYP single point with band energies (6 atoms, 294 k-points, bands at 109 k-points): 21 s on 4 vCPUs (Intel Xeon)"}, {"method": "PBE", "program": "our DFT code", "values": {"formation energy": -0.313}, "vCPU_hours": 0.093, "longest_run": "Our DFT code, PBE single point with band energies (6 atoms, 294 k-points, bands at 109 k-points): 25 s on 4 vCPUs (Intel Xeon)"}, {"method": "PBEsol", "program": "our DFT code", "values": {"formation energy": -0.357}, "vCPU_hours": 0.077, "longest_run": "Our DFT code, PBEsol single point with band energies (6 atoms, 384 k-points, bands at 132 k-points): 22 s on 4 vCPUs (AMD EPYC)"}, {"method": "revPBE", "program": "our DFT code", "values": {"formation energy": -0.281}, "vCPU_hours": 0.089, "longest_run": "Our DFT code, revPBE single point with band energies (6 atoms, 294 k-points, bands at 109 k-points): 19 s on 4 vCPUs (Intel Xeon)"}, {"method": "RPBE", "program": "our DFT code", "values": {"formation energy": -0.268}, "vCPU_hours": 0.073, "longest_run": "Our DFT code, RPBE relaxation (6 atoms, 567 k-points, 5 steps): 19 s on 4 vCPUs (Intel Xeon)"}], "GGAs with dispersion forces": [{"method": "BEEF-vdW", "program": "VASP 6.6.1", "values": {"formation energy": -0.296}}, {"method": "optB86b-vdW", "program": "VASP 6.6.1", "values": {"formation energy": -0.358}}, {"method": "optB88-vdW", "program": "VASP 6.6.1", "values": {"formation energy": -0.335}}, {"method": "PBE+D3", "program": "our DFT code", "values": {"formation energy": -0.359}, "vCPU_hours": 0.074, "longest_run": "Our DFT code, PBE+D3 relaxation (6 atoms, 567 k-points, 4 steps): 16 s on 4 vCPUs (Intel Xeon)"}, {"method": "rev-vdW-DF2", "program": "VASP 6.6.1", "values": {"formation energy": -0.359}}, {"method": "revPBE+D3", "program": "our DFT code", "values": {"formation energy": -0.347}, "vCPU_hours": 0.077, "longest_run": "Our DFT code, revPBE+D3 relaxation (6 atoms, 700 k-points, 4 steps): 16 s on 4 vCPUs (Intel Xeon)"}, {"method": "rVV10", "program": "VASP 6.6.1", "values": {"formation energy": -0.318}}, {"method": "vdW-DF-cx", "program": "VASP 6.6.1", "values": {"formation energy": -0.362}}, {"method": "vdW-DF2", "program": "VASP 6.6.1", "values": {"formation energy": -0.202}}, {"method": "vdW-DF3-opt2", "program": "VASP 6.6.1", "values": {"formation energy": -0.354}}], "meta-GGAs": [{"method": "LAK", "program": "VASP 6.6.1", "values": {"formation energy": -0.124}}, {"method": "MS2", "program": "VASP 6.6.1", "values": {"formation energy": -0.355}}, {"method": "r²SCAN", "program": "our DFT code", "values": {"formation energy": -0.279, "cohesive energy": 3.34}, "vCPU_hours": 0.1, "longest_run": "Our DFT code, r²SCAN single point with band energies (6 atoms, 384 k-points, bands at 109 k-points): 16 s on 4 vCPUs (AMD EPYC)"}, {"method": "r²SCAN", "program": "VASP 6.6.1", "values": {"formation energy": -0.27, "cohesive energy": 3.29}}, {"method": "r²SCAN+D3", "program": "our DFT code", "values": {"formation energy": -0.316}, "vCPU_hours": 0.11, "longest_run": "Our DFT code, r²SCAN+D3 single point with band energies (6 atoms, 384 k-points, bands at 109 k-points): 23 s on 4 vCPUs (Intel Xeon)"}, {"method": "r²SCAN+D4", "program": "our DFT code", "values": {"formation energy": -0.298}, "vCPU_hours": 0.086, "longest_run": "Our DFT code, r²SCAN+D4 relaxation (6 atoms, 245 k-points, 5 steps): 14 s on 4 vCPUs (Intel Xeon)"}, {"method": "r²SCAN+rVV10", "program": "our DFT code", "values": {"formation energy": -0.33, "cohesive energy": 3.59}, "vCPU_hours": 0.13, "longest_run": "Our DFT code, r²SCAN+rVV10 single point with band energies (6 atoms, 384 k-points, bands at 109 k-points): 22 s on 4 vCPUs (Intel Xeon)"}, {"method": "SCAN", "program": "VASP 6.6.1", "values": {"formation energy": -0.338}}, {"method": "r²SCAN+rVV10, corrected for spin–orbit coupling", "program": "our DFT code", "structure_from": "r²SCAN+rVV10", "spin_orbit_shift_from": {"formation energy": "r²SCAN+rVV10+SOC in our DFT code"}, "values": {"formation energy": -0.329}, "vCPU_hours": 0.2, "longest_run": "Our DFT code, r²SCAN+rVV10+SOC single point with density of states (6 atoms, 144 k-points, 1,152-point k-mesh for the density of states): 46 s on 16 vCPUs (Intel Xeon)"}, {"method": "r²SCAN, corrected for spin–orbit coupling", "program": "our DFT code", "structure_from": "r²SCAN", "spin_orbit_shift_from": {"formation energy": "r²SCAN+SOC in our DFT code"}, "values": {"formation energy": -0.279}, "vCPU_hours": 0.076, "longest_run": "Our DFT code, r²SCAN+SOC single point with density of states (6 atoms, 108 k-points, 864-point k-mesh for the density of states): 17 s on 16 vCPUs (AMD EPYC)"}], "hybrid functionals": [{"method": "B3LYP", "program": "our DFT code", "values": {"formation energy": -0.13}, "vCPU_hours": 0.54, "longest_run": "Our DFT code, B3LYP relaxation (6 atoms, 100 k-points, 5 steps): 1.7 min on 16 vCPUs (AMD EPYC)"}, {"method": "HSE06", "program": "our DFT code", "values": {"formation energy": -0.278}, "vCPU_hours": 0.69, "longest_run": "Our DFT code, HSE06 relaxation (6 atoms, 100 k-points, 4 steps): 2.1 min on 16 vCPUs (AMD EPYC)"}, {"method": "HSE06+D3", "program": "our DFT code", "values": {"formation energy": -0.402}, "vCPU_hours": 0.91, "longest_run": "Our DFT code, HSE06+D3 relaxation (6 atoms, 100 k-points, 5 steps): 3.0 min on 16 vCPUs (Intel Xeon)"}, {"method": "HSEsol", "program": "our DFT code", "values": {"formation energy": -0.314}, "vCPU_hours": 0.39, "longest_run": "Our DFT code, HSEsol relaxation (6 atoms, 100 k-points, 4 steps): 67 s on 16 vCPUs (AMD EPYC)"}, {"method": "PBE0", "program": "our DFT code", "values": {"formation energy": -0.26}, "vCPU_hours": 0.64, "longest_run": "Our DFT code, PBE0 relaxation (6 atoms, 100 k-points, 5 steps): 2.0 min on 16 vCPUs (AMD EPYC)"}, {"method": "r²SCAN0", "program": "our DFT code", "values": {"formation energy": -0.22}, "vCPU_hours": 0.66, "longest_run": "Our DFT code, r²SCAN0 relaxation (6 atoms, 100 k-points, 5 steps): 2.1 min on 16 vCPUs (AMD EPYC)"}, {"method": "r²SCANh", "program": "our DFT code", "values": {"formation energy": -0.258}, "vCPU_hours": 0.4, "longest_run": "Our DFT code, r²SCANh relaxation (6 atoms, 100 k-points, 4 steps): 67 s on 16 vCPUs (AMD EPYC)"}, {"method": "HSE06, corrected for spin–orbit coupling", "program": "our DFT code", "structure_from": "HSE06", "spin_orbit_shift_from": {"formation energy": "r²SCAN+SOC in our DFT code"}, "values": {"formation energy": -0.277}, "vCPU_hours": 0.049, "longest_run": "Our DFT code, r²SCAN+SOC single point with density of states (6 atoms, 144 k-points, 1,152-point k-mesh for the density of states): 11 s on 16 vCPUs (AMD EPYC)"}]}, "without_a_value": [{"methods": ["revTPSS in VASP"], "why": "Our set-up doesn't run it."}, {"methods": ["OFR2 in VASP"], "why": "Our set-up doesn't run it."}]}